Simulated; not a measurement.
{"formula": "DyOF", "space_group": "R-3m", "property": "point defect", "of": {"defect": "Dy vacancy"}, "method": {"name": "r²SCAN supercell at one k-point, searched from several starting structures in PBEsol, corrected for its size, and set against HSE06's band edges", "program": "VASP 6.6.1, with our DFT code for the band edges and the permittivity, and pydefect 0.10.1 for the correction"}, "notes": ["Charges from +3 to −3 were calculated, in a supercell of 66 atoms whose images lie 10.0 Å apart. There, at one mean-value k-point, away from Γ, VASP relaxed 60 defect structures with PBEsol, and then, with r²SCAN, the best at each charge that the defect held. A relaxation stops, often at its first step in the second functional, once it is predicted to gain under 4 meV more in the first or 8 meV in the second, and that gain is counted. One that runs out of steps may have up to 50 meV left. The size correction (after Kumagai and Oba) uses a static permittivity of 11.8 to 12.5 by axis.", "Aligned by the mean electrostatic potential, HSE06's valence-band top lies 0.73 eV below r²SCAN's, and its conduction-band bottom 0.37 eV above r²SCAN's, whose gap is 5.56 eV with the supercell's settings. The 4f electrons of Dy are held in the core, so any band edge, level or trapping that they would bring is left out. Unless it is said below, a deep level stays put while those edges move, so its depth changes by that edge's shift.", "At a charge of −1 or above, the vacancy's holes can bond the anions around it in many ways. So further starting structures brought those anions together, or moved one towards the empty site. The most promising new structures, if any, were also relaxed in r²SCAN, and count where it finds them clearly lower. A still lower one isn't ruled out.", "The remaining notes are on the crystal's structure and ground state.", "Dy is calculated as trivalent, with its 4f electrons held in the core, so their moment and levels are left out. Its PAW file is pslibrary's, regenerated with an added f projector that was set by agreement with VASP.", "The gap in r²SCAN is usually too narrow, but the 4f levels that are left out, above all Pr's and Tb's, can really lie inside a wide gap, and make the real one narrower still."], "caution": "Some of these results are doubtful; see the notes after them.", "structure": {"cell": {"a": 3.789, "c": 18.845}, "sites": [["Dy", "6c", 0, 0, 0.2417], ["O", "6c", 0, 0, 0.1213], ["F", "6c", 0, 0, 0.3696]], "relaxed_in": "r²SCAN", "starting_structure": "a calculated one from the Materials Project"}, "values": {"host_band_gap_eV": 6.66, "stable_charges": null, "transition_levels": [{"charges": "+3/+2", "above_valence_band_eV": 0.43, "below_conduction_band_eV": 6.23}, {"charges": "+2/+1", "above_valence_band_eV": 0.93, "below_conduction_band_eV": 5.73}, {"charges": "+1/0", "above_valence_band_eV": 1.8, "below_conduction_band_eV": 4.86}, {"charges": "0/-1", "above_valence_band_eV": null, "below_conduction_band_eV": null}, {"charges": "-1/-2", "above_valence_band_eV": null, "below_conduction_band_eV": null}, {"charges": "-2/-3", "above_valence_band_eV": 2.15, "below_conduction_band_eV": 4.51}], "formation_energy_with_fermi_level_at_valence_band_top_eV": {"+3": null, "+2": 3.02, "+1": 3.96, "0": 5.76, "-1": null, "-2": 9.58, "-3": 11.73}, "formation_energy_with_fermi_level_in_mid_gap_eV": 1.73, "growth_for_these_energies": {"favours_the_defect": "most", "chemical_potentials_from_elements_at_0_K_eV": {"Dy": -8.39}, "in_equilibrium_with": ["O₂ gas at 1000 K and 1 bar", "solid Dy₃O₂F₅ (structure by analogy)"]}, "opposite_growth": {"chemical_potentials_from_elements_at_0_K_eV": {"Dy": 0.0}, "in_equilibrium_with": ["elemental Dy"], "adds_to_formation_energy_eV": 8.39}, "unpaired_electrons_outside_4f_shells": {"+3": 0, "+2": 1, "+1": 0, "0": 1, "-1": 0, "-2": 1, "-3": 0}, "capture_of_a_carrier": {"charge_before": -2, "captures": "electron", "zero_phonon_line_eV": 4.51, "relaxation_energy_eV": null, "mean_phonon_energy_meV": null, "huang_rhys_factor": null, "classical_barrier_to_nonradiative_capture_eV": null, "emission_peak_if_radiative_eV": null, "emission_width_at_300_K_eV": null}}, "ground_state": {"method": "r²SCAN", "program": "our DFT code", "energy_above_hull_meV_per_atom": 0, "magnetic_order_without_4f_moments": "none"}, "notes_on_the_results": {"notes": ["At a charge of −3, its 4 nearest O (at first 2.26 Å away) move about 0.25 Å outwards, and its 4 nearest F (at first 2.42 Å away) move about 0.2 Å outwards. At a charge of −2, with one unpaired electron and 64% of the atoms' spin on one O, its 4 nearest O (at first 2.26 Å away) move about 0.15 Å outwards, and its 4 nearest F (at first 2.42 Å away) move about 0.2 Å outwards. At a charge of 0, with one unpaired electron and 85% of the atoms' spin on two O, one O atom nearby moves 1.3 Å towards the site, and then has 1 O at 1.36 Å. At a charge of +1, one O atom nearby moves 2.3 Å, into the empty site, and then has 2 O at 1.46 Å. At a charge of +2, with one unpaired electron and 63% of the atoms' spin on two O, one O atom nearby moves 2.4 Å, into the empty site, and then has 2 O at 1.36 to 1.41 Å.", "At a charge of −2 the defect can capture an electron from the conduction-band bottom, which frees 4.51 eV. The energy that the atoms then give to phonons is too sensitive to the small forces that were left on the initial structure, so it isn't given, and nor is what follows from it. Any error in HSE06's gap passes into these energies. The electron is taken from its band's edge, though by this method it first traps itself in this crystal, by perhaps 0.67 eV, which would lower the zero-phonon line by as much.", "Where this defect's charge is +3 or +2, an atom has left its site, or a carrier lies some way off, so the defect has no clear centre. The size correction's point charge is then put at whichever of several places, among the defect's parts, makes the correction largest. One point charge describes so extended a defect only roughly, so those energies and their levels are less sure.", "The closed shell at a charge of −1 came out unstable beside a stable open one, from whose structure it wasn't started. So a lower form or spin of it may have been missed, and its energy and levels aren't settled.", "These numbers aren't settled, and are only for information. The charges that came out stable are +3, +2, +1, 0, −2 and −3. With the Fermi level at the valence-band top, the formation energy came out at 7.79 eV at a charge of −1. Counted from the valence-band top, the runs put the level (0/−2) at 1.91 eV.", "F₂ and O₂ are taken as no richer than at 1000 K and 1 bar, and all else is at 0 K. With the Fermi level less than 2.75 eV below the conduction-band bottom its energy is below zero, so it would form until it had pushed the Fermi level back.", "The size correction reaches 2.1 eV, so the energy at a charge of −3 is less sure. The level (+3/+2) lies inside r²SCAN's own valence band, and would leave the gap if it moved with that edge to HSE06's. By this method, the last hole at a charge of +3 and +2 is bound hardly more deeply, if at all, than one that traps itself in the perfect crystal, which gains 0.93 eV with its self-interaction avoided. So it may belong or pass to the host, and those charges may not be stable. Its structure at a charge of +3 and −1 isn't described here, and may differ by bonds that are broken or made. Only the nearest neighbours are listed, so longer bonds may be left out. HSE06 often makes so wide a gap too narrow, by a few tenths of an eV or, in the widest, by over 2 eV, so levels may lie further from one edge or both than is given, and one just inside the true gap may be missed. The edges' error also passes into the formation energies of charged states, and of those with a shallow or localised carrier.", "At one or more charges, the potentials at the distant atoms, on which the correction for the supercell's size is aligned, disagree among themselves. So that correction is unusually uncertain there, and the values that it's likeliest to spoil aren't given."], "on_the_method": {"known_error": "This sort of defect wasn't checked systematically, but donors' levels deeper than 0.1 eV were 0.4 eV from measured ones on average, and anion vacancies' 0.6 eV; formation energies were 0.5 eV off for Schottky and Frenkel pairs, nearly all in halides, and a like calculation of neutral oxygen vacancies was 0.8 eV off."}}, "run_times": {"this_property": ["Our DFT code, r²SCAN single point (6 atoms, 108 k-points): 5 s on 4 vCPUs (Intel Xeon).", "Our DFT code, HSE06 single point with band energies (6 atoms, 64 k-points, bands at 2 k-points): 18 s on 16 vCPUs (AMD EPYC).", "Our DFT code, r²SCAN single point with band energies (6 atoms, 256 k-points, bands at 4 k-points): 9 s on 4 vCPUs (AMD EPYC).", "Our DFT code, r²SCAN DFPT Γ-point phonons, permittivity and Born charges with their ground state (6 atoms, 108 k-points): 36 s on 4 vCPUs (AMD EPYC 9R45).", "pydefect, finite-size charge corrections, 67 runs: 1 to 3 s each on 4 vCPUs, summing to 2.3 min.", "Its runs, timed or not, include those on the perfect crystal, and any on an element, but not those behind its hull of competing phases."]}}